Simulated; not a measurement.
{"formula": "(O2)RhF6", "space_group": "P-1", "property": "Bader charges", "method": {"name": "r²SCAN+rVV10, with Bader's analysis of the density", "program": "our DFT code", "known_error": "In our tests on over 100 crystals, our DFT code's and VASP's mean charges of an element differed by 0.01 e in the median, and by about 0.3 e at most, in perchlorates, where our DFT code's match a calculation with all the electrons."}, "notes": ["A Bader charge is not an oxidation state: in a salt it's usually smaller, and in an alloy it also counts how the atoms share the space.", "Our own script averages the atoms' charges, and gives any maximum of the density on a bond between two like atoms of a non-metal or metalloid to those atoms.", "Electrons between the atoms, as in an electride, count as an atom's unless the density has a maximum there.", "The remaining notes are on the crystal's structure and ground state.", "r²SCAN+rVV10 can give a metal moments that are too large, or that the real one lacks, and can choose the wrong order."], "caution": "The crystal's structure or ground state is in some doubt; see the notes after the results.", "structure": {"cell": {"a": 4.804, "b": 4.834, "c": 5.234, "alpha": 90.26, "beta": 88.74, "gamma": 99.93}, "sites": [["Rh", "1a", 0, 0, 0], ["O", "2i", 0.5716, 0.6096, 0.5122], ["F", "2i", 0.1175, 0.7173, 0.8144], ["F", "2i", 0.1196, 0.8548, 0.2956], ["F", "2i", 0.3504, 0.2214, 0.9509]], "relaxed_in": "r²SCAN+rVV10", "starting_structure": "a calculated one from the Materials Project"}, "values": {"mean_charges_e": {"Rh": 2.41, "O": 0.16, "F": -0.46}, "mean_basin_volumes_Å3": {"Rh": 9.0, "O": 13.0, "F": 14.0}}, "ground_state": {"method": "r²SCAN+rVV10", "program": "our DFT code", "energy_above_hull_meV_per_atom": 0, "magnetic_order": "antiferromagnetic"}, "notes_on_the_results": {"notes": ["The remaining notes are on the crystal's structure and ground state.", "The crystal's relaxation moved far from the starting structure.", "The crystal's O₂ or O₃ groups have unpaired electrons, which r²SCAN+rVV10 spreads into a band. The superoxides of K, Rb and Cs are really insulators (Kováčik et al., 2012, arXiv:1206.1423), and this crystal may well be one too.", "The ground state leaves out spin–orbit coupling, which is strong on Rh, and can change or remove the moments, and with them the order and any gap."]}, "run_times": {"this_property": ["Our DFT code, r²SCAN+rVV10 single point with Bader charges (18 atoms, 360 k-points, spin-polarised): 68 s on 16 vCPUs (AMD EPYC)."]}}